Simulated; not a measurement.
{"formula": "CuAuAl2Se4", "space_group": "I-42m", "property": "orbital make-up of the electronic states", "method": {"name": "r²SCAN, with Löwdin's projections of the states", "program": "our DFT code", "known_error": "In our tests on 61 crystals, our DFT code and VASP agreed within 0.05 eV on a centre and 1 point on a share nine times in ten, but another choice of orbitals often changes a share by 10 to 60% of itself, and typically moves a centre by 0.1 eV, or by 0.3 for an early metal's d and 0.7 for a metal's p."}, "notes": ["Our DFT code projects the states on free atoms' orbitals, made orthogonal by Löwdin's method, and our own script averages over energy, so counts and shares are approximate.", "A shell's centre is the mean energy of the middle 80% of its filled states, over all its element's atoms, and its marks are the means around their 10% and 90% points. Its count includes its share of the bonds, so a formally empty shell has one too.", "Energies are from the valence-band top, and states are counted down to −12 eV, or −17 for Al 3p and Se 4p. A shell may have gaps between its marks, so its centre is a mean and needn't be a level. Weight in a distant band can pull a mark far out, and the centre too.", "The shares of the highest filled and the lowest empty state are means over any states that are degenerate with them. Those within 0.3 eV can differ, since a flatter band nearby can outweigh that state.", "These states are calculated without spin–orbit coupling, which would split Au 5d and Se 4p.", "The remaining notes are on the crystal's structure and ground state.", "r²SCAN puts Cu's and Ag's filled d levels too high, so such a compound's gap is typically 0.6 to 1.1 eV too narrow, and can close."], "caution": "Some of these results are doubtful; see the notes after them.", "structure": {"cell": {"a": 5.612, "c": 11.615}, "sites": [["Cu", "2a", 0, 0, 0], ["Au", "2b", 0, 0, 0.5], ["Al", "4d", 0, 0.5, 0.25], ["Se", "8i", 0.2354, 0.2354, 0.1308]], "relaxed_in": "r²SCAN", "starting_structure": "a calculated one from the Alexandria database"}, "values": {"filled_shells": {"Cu 3d": {"electrons_per_atom": 9.8, "centre_eV": -1.71, "lower_mark_eV": -3.5, "upper_mark_eV": -0.7}, "Au 5d": {"electrons_per_atom": 9.7, "centre_eV": -3.42, "lower_mark_eV": -5.0, "upper_mark_eV": -1.4}, "Al 3p": {"electrons_per_atom": 1.6, "centre_eV": null, "lower_mark_eV": null, "upper_mark_eV": -2.2}, "Se 4p": {"electrons_per_atom": 4.7, "centre_eV": -3.98, "lower_mark_eV": -6.3, "upper_mark_eV": -1.0}}, "shares_within_0.3_eV_of_the_valence_band_top_percent": {"Se 4p": 53, "Cu 3d": 30, "Au 5d": 13, "Al 3p": 2, "the rest": 3}, "shares_within_0.3_eV_of_the_conduction_band_bottom_percent": {"Se 4p": 12, "Cu 3d": 1, "Au 5d": 1, "the rest": 85}, "shares_of_the_highest_filled_state_percent": {"Se 4p": 56, "Cu 3d": 29, "Au 5d": 13, "the rest": 2}, "shares_of_the_lowest_empty_state_percent": {"Se 4p": 4, "Au 5d": 1, "the rest": 95}}, "ground_state": {"method": "r²SCAN", "program": "our DFT code", "energy_above_hull_meV_per_atom": 83, "magnetic_order": "none"}, "notes_on_the_results": {"notes": ["Part of Al 3p lies far down, among the s bands, which pull its lower mark down to −14.1 eV, and can pull its centre too, which comes out at −6.84 eV, so neither is given as a value.", "The rest of the states lies in shells that aren't named, such as most elements' outer s, or in no orbital, as between the atoms. At the conduction-band bottom it is so large that the named shells are a poor description. Most metals' empty p shells aren't projected on, so their neighbours' counts and shares take in part of that weight."]}, "run_times": {"this_property": ["Our DFT code, r²SCAN single point with density of states (8 atoms, 6×6×6 k-mesh, 11×11×11 k-mesh for the density of states): 21 s on 16 vCPUs (AMD EPYC)."]}}